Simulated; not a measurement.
{"formula": "Rb3CeAc2Te6", "space_group": "C2/m", "property": "magnetic ground state among collinear orders", "method": {"name": "r²SCAN+rVV10", "program": "dft", "known_error": "On compounds of Ce, Yb and the actinides in our tests, it told rightly whether a magnet has a net moment or is an antiferromagnet in 29 of 41, and gave moments to 30 of 43 that have no magnetic order."}, "notes": ["The moments are spins alone, and a site's is that within a sphere whose radius is about 0.4 of its atom's shortest bond.", "The values with spin–orbit coupling rest on a further run, with no atom moved and the spins started along c. All the others leave it out. A small change in Ce's spin doesn't show that the coupling matters little.", "r²SCAN leaves the 4f electron of trivalent Ce at the Fermi level, which can make an insulator a metal. A partly filled 4f shell has several states in r²SCAN, and a calculation can end in one that is up to 0.1 eV per atom above the lowest.", "The moment on Ce is the spin alone, without the orbital moment, which opposes the spin and is usually larger."], "caution": "Some of these results are doubtful; see the notes after them.", "structure": {"cell": {"a": 8.296, "b": 14.369, "c": 8.875, "beta": 108.17}, "sites": [["Rb", "2a", 0, 0, 0], ["Rb", "4g", 0, 0.3311, 0], ["Ce", "2d", 0, 0.5, 0.5], ["Ac", "4h", 0, 0.1664, 0.5], ["Te", "4i", 0.2477, 0, 0.7143], ["Te", "8j", 0.2331, 0.338, 0.7136]], "relaxed_in": "r²SCAN+rVV10", "starting_structure": "a calculated one from the Alexandria database"}, "values": {"magnetic_order": "ferromagnetic", "kind_of_order_is_decided_in_this_method": false, "net_moment_μB_per_formula_unit": 1.0, "magnetisation_T": 0.023, "site_moments_μB": {"Ce": 1.05}, "with_spin_orbit": {"sizes_of_spin_moments_μB": {"Ce": 1.04}, "net_spin_moment_μB_per_formula_unit": 0.99}, "without_it_on_the_same_k_points": {"sizes_of_spin_moments_μB": {"Ce": 1.05}, "net_spin_moment_μB_per_formula_unit": 1.0}}, "ground_state": {"method": "r²SCAN+rVV10", "program": "dft", "energy_above_hull_meV_per_atom": 3}, "notes_on_the_results": {"notes": ["The magnetic order is undecided, since the lowest states are too close to rank with confidence. One of them has opposed spins and no net moment, and the values are for another. The spins lie 8.3 Å or more apart and hardly couple, so they would be paramagnetic at all but the lowest temperatures.", "This is the lowest state found from seven collinear starts. With the full k-points, and relaxed only where that promised a gain, the best other state, in which the share of Ce–Ce pairs that are opposed is 2/3 at 8.30 Å and all at 8.87 Å, lies within 0.1 meV per Ce of it.", "Beside the open 4f shell of trivalent Ce, the gap in r²SCAN+rVV10 usually opens at the 4f levels, and one of this size was typically a third of HSE06's in our tests."]}}